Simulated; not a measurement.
{"formula": "La6RuBi2", "space_group": "P-62m", "property": "magnetic moments under pressure", "method": {"name": "r²SCAN+rVV10, from cells of slightly less and more volume with the shape and atoms relaxed, at 0 K", "program": "dft", "known_error": "In our tests of r²SCAN on three strongly magnetic metals, the net moment's fall with pressure was within 12% of the measured one in two of them, but three times too small in YFe₂, and in 29 crystals whose d ln m/d ln V was 1 or more, another meta-GGA found no magnetic order in half, and typically differed by a factor of two in the rest."}, "notes": ["The values leave out spin–orbit coupling.", "The remaining notes are on the crystal's structure and ground state.", "r²SCAN+rVV10 can give a metal moments that are too large, or that the real one lacks, and can choose the wrong order."], "caution": "Some of these results are doubtful; see the notes after them.", "values": {"log_moment_slope_with_log_volume": 1.37, "hydrostatic_bulk_modulus_GPa": 48.7}, "structure": {"cell": {"a": 8.818, "c": 4.255}, "sites": [["La", "3f", 0.4061, 0, 0], ["La", "3g", 0.7684, 0, 0.5], ["Ru", "1a", 0, 0, 0], ["Bi", "2d", "1/3", "2/3", 0.5]], "relaxed_in": "r²SCAN+rVV10", "starting_structure": "a calculated one, made by putting other elements into a structure from the Materials Project or the Crystallography Open Database and relaxing it with the learned potential PET-OMat"}, "ground_state": {"method": "r²SCAN+rVV10", "program": "dft", "energy_above_hull_meV_per_atom": 50, "magnetic_order": "ferromagnetic"}, "notes_on_the_results": {"notes": ["With 2% less and more volume (steps of 0.02 in ln V), and the shape and atoms relaxed, in the same magnetic order, the pressure changes by +1.00 and −0.94 GPa, which is a bulk modulus of 48.7 GPa. Each 1% of volume changes a by 0.32% and c by 0.36%.", "The integral of the spin density's size, which is 0.39 μB per atom, changes by −3.10% when squeezed and by +2.38% when stretched, so d ln m/d ln V is 1.37. The net moment changes by −0.055 and +0.032 μB per formula unit.", "Its elastic constants didn't settle whether the structure is mechanically stable, and these results are for it with its symmetry kept.", "The remaining notes are on the crystal's structure and ground state.", "In its magnetic order, a distortion strains the crystal by up to 0.6% and shifts atoms by up to 0.07 Å, which is averaged out in the structure that is given."]}, "run_times": {"this_property": ["r²SCAN+rVV10 relaxation in a fixed cell, 6 runs (9 atoms, 360 k-points, spin-polarised): from 82 s (2 steps) to 2.8 min (5 steps) on 16 vCPUs (AMD EPYC), summing to 13 min."]}}